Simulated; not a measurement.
{"formula": "Rb2KNaCl4", "space_group": "Imma", "property": "electric field gradients and quadrupole couplings", "method": {"name": "r²SCAN+rVV10", "program": "dft", "known_error": "In our tests on 74 crystals, 83 quadrupole couplings of various elements lay typically 10% from the measured ones, and within 25% four times in five, though small ones can be far off."}, "notes": ["The gradients are for atoms at rest. Vzz is the tensor's principal value of largest size. A coupling is the size of eQVzz/h, for the isotope's tabulated quadrupole moment Q (Stone, IAEA, INDC(NDS)-0833, 2021). A site's number counts its element's sites in the structure's order.", "The remaining notes are on the crystal's structure and ground state.", "The gap of a halide in r²SCAN+rVV10 is typically 25 to 35% too narrow, by our tests."], "caution": "Some of these results are doubtful; see the notes after them.", "values": {"sites": {"Rb1": {"Vzz_1e21_V_per_m2": 2.84, "asymmetry": 0.72, "isotope": "87Rb", "quadrupole_coupling_size_MHz": 9.16, "highest_NQR_line_MHz": 4.96}, "Rb2": {"Vzz_1e21_V_per_m2": 1.88, "asymmetry": 0.96, "isotope": "87Rb", "quadrupole_coupling_size_MHz": 6.05, "highest_NQR_line_MHz": 3.46}, "K": {"Vzz_1e21_V_per_m2": -1.18, "asymmetry": 0.5, "isotope": "39K", "quadrupole_coupling_size_MHz": 1.71, "highest_NQR_line_MHz": 0.892}, "Na": {"Vzz_1e21_V_per_m2": 0.23, "asymmetry": 0.86, "isotope": "23Na", "quadrupole_coupling_size_MHz": 0.568, "highest_NQR_line_MHz": 0.317}, "Cl1": {"Vzz_1e21_V_per_m2": -1.68, "asymmetry": 0.35, "Vzz_axis": "along its bonds to K and Rb", "isotope": "35Cl", "quadrupole_coupling_size_MHz": 3.32, "highest_NQR_line_MHz": 1.69}, "Cl2": {"Vzz_1e21_V_per_m2": 1.7, "asymmetry": 0.21, "Vzz_axis": "towards a neighbouring Na", "isotope": "35Cl", "quadrupole_coupling_size_MHz": 3.35, "highest_NQR_line_MHz": 1.69}}}, "structure": {"cell": {"a": 8.783, "b": 8.863, "c": 12.458}, "sites": [["Rb", "4a", 0, 0, 0], ["Rb", "4c", 0.25, 0.25, 0.25], ["K", "4b", 0, 0, 0.5], ["Na", "4d", 0.25, 0.25, 0.75], ["Cl", "8h", 0, 0.026, 0.7457], ["Cl", "8i", 0.2408, 0.25, 0.5154]], "relaxed_in": "r²SCAN+rVV10", "starting_structure": "a calculated one from the Alexandria database"}, "ground_state": {"method": "r²SCAN+rVV10", "program": "dft", "energy_above_hull_meV_per_atom": 33, "magnetic_order": "none"}, "notes_on_the_results": {"notes": ["By Löwdin's projections, Cl1's p orbital along the axis of Vzz holds 1.94 electrons, and the two across it 1.93 each on average; Cl2's p orbital along the axis of Vzz holds 1.93 electrons, and the two across it 1.94 each on average. These counts move charge from anions to cations, so they compare only between sites with like neighbours, and to about 0.03 electron. In our tests an imbalance of under 0.2 electron followed the gradient poorly.", "Where the asymmetry is near 1, Vzz's sign and axis say little."]}, "run_times": {"this_property": ["r²SCAN+rVV10 single point with electric field gradients (16 atoms, 72 k-points): 38 s on 4 vCPUs (Intel Xeon).", "r²SCAN+rVV10 single point (16 atoms, 72 k-points): 66 s on 4 vCPUs (Intel Xeon).", "Together these used 6.9 vCPU-minutes."]}}